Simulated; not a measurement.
{"formula": "Na3Li3Ti2F12", "space_group": "P-1", "property": "band gap", "method": {"name": "HSE06, without phonons or spin–orbit coupling", "program": "dft", "known_error": "In our tests on 44 magnetic insulators of 3d metals, HSE06 missed the measured gap, mostly an edge of absorption, by 0.7 eV on average, and was usually too wide."}, "notes": ["Excitations within a partly filled d shell can absorb light far below this gap.", "The remaining notes are on the crystal's structure and ground state.", "r²SCAN+U can choose the wrong magnetic order, or give one to a crystal that really has none.", "A U can give moments to a compound with one d electron that really has none, as it does the metal SrVO₃, and VO₂, whose ions really pair.", "With a U, an order of the d orbitals can distort a crystal far more than it really does."], "caution": "The crystal's structure or ground state is in some doubt; see the notes after the results.", "structure": {"cell": {"a": 10.706, "b": 10.715, "c": 10.736, "alpha": 109.51, "beta": 109.24, "gamma": 109.44}, "sites": [["Na", "2i", 0.1228, 0.3724, 0.2454], ["Na", "2i", 0.1263, 0.7501, 0.3713], ["Na", "2i", 0.2477, 0.1233, 0.3736], ["Na", "2i", 0.2482, 0.6235, 0.8713], ["Na", "2i", 0.3746, 0.124, 0.7511], ["Na", "2i", 0.3758, 0.2526, 0.1257], ["Li", "2i", 0.1237, 0.8751, 0.7514], ["Li", "2i", 0.1258, 0.2505, 0.8747], ["Li", "2i", 0.2499, 0.3746, 0.6262], ["Li", "2i", 0.2506, 0.8742, 0.1252], ["Li", "2i", 0.3734, 0.6241, 0.2502], ["Li", "2i", 0.3762, 0.7527, 0.6264], ["Ti", "1a", 0, 0, 0], ["Ti", "1b", 0, 0, 0.5], ["Ti", "1c", 0, 0.5, 0], ["Ti", "1d", 0.5, 0, 0], ["Ti", "1e", 0.5, 0.5, 0], ["Ti", "1f", 0.5, 0, 0.5], ["Ti", "1g", 0, 0.5, 0.5], ["Ti", "1h", 0.5, 0.5, 0.5], ["F", "2i", 0.0223, 0.9005, 0.3205], ["F", "2i", 0.0265, 0.1194, 0.2031], ["F", "2i", 0.0818, 0.6788, 0.7029], ["F", "2i", 0.0867, 0.4088, 0.8856], ["F", "2i", 0.0929, 0.4145, 0.6168], ["F", "2i", 0.0975, 0.6769, 0.979], ["F", "2i", 0.1153, 0.9211, 0.5974], ["F", "2i", 0.1199, 0.2029, 0.0227], ["F", "2i", 0.1771, 0.5985, 0.4816], ["F", "2i", 0.1782, 0.5834, 0.2032], ["F", "2i", 0.1954, 0.0185, 0.1147], ["F", "2i", 0.2033, 0.1778, 0.5811], ["F", "2i", 0.2991, 0.9196, 0.3208], ["F", "2i", 0.3024, 0.3862, 0.4797], ["F", "2i", 0.3196, 0.0224, 0.9034], ["F", "2i", 0.3231, 0.2999, 0.9164], ["F", "2i", 0.3788, 0.9054, 0.5829], ["F", "2i", 0.3798, 0.4776, 0.3006], ["F", "2i", 0.4023, 0.8784, 0.0789], ["F", "2i", 0.4031, 0.5241, 0.8211], ["F", "2i", 0.4181, 0.8025, 0.8237], ["F", "2i", 0.4222, 0.6194, 0.0997], ["F", "2i", 0.476, 0.296, 0.3796], ["F", "2i", 0.4816, 0.1765, 0.5972]], "relaxed_in": "r²SCAN+U (U = 1.4 eV on Ti)", "starting_structure": "a calculated one from the Materials Project"}, "values": {"band_gap_eV": 3.34, "gap_type": "direct", "valence_top_at": "Γ", "conduction_bottom_at": "Γ", "least_direct_gap_eV": 3.34, "sizes_of_the_largest_moments_within_atomic_spheres_μB": {"Ti": 0.72}}, "ground_state": {"method": "r²SCAN+U", "program": "dft", "energy_above_hull_meV_per_atom": 0, "band_gap_eV": 2.05, "magnetic_order": "ferromagnetic", "kind_of_order_is_decided_in_this_method": false}, "notes_on_the_results": {"notes": ["Both edges belong to the majority spin.", "The remaining notes are on the crystal's structure and ground state.", "The crystal's structure is within 0.1 Å of space group Ia-3d.", "The crystal's relaxation began in space group Ia-3d with 80 atoms in the primitive cell, and didn't keep that symmetry.", "The magnetic order is undecided, since the lowest states are too close to rank with confidence."]}, "run_times": {"this_property": ["HSE06 single point (80 atoms, 8 k-points, spin-polarised): 96 s on 32 vCPUs (AMD EPYC)."]}}